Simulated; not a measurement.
{"fragment": "SiI2(CH3)2", "formula": "SiC2H6I2", "face": "Mo(110)", "about": "Part of a network of reactions for the thermal atomic layer deposition of Mo on itself. The slab was cut from the crystal at rev-vdW-DF2's lattice (a = 3.149 Å), and is 6.7 Å thick, with its lowest 50% of atoms held. In rev-vdW-DF2's tests of this slab with Cl, CO and an adatom, a finer k-mesh than the energies' moved an energy of adsorption by up to 0.03 eV (1.5%), a wider cell (where the site was the same) by 0.02 eV (0.8%), and more held layers by 0.02 eV (0.9%), where the percentages are of those energies' mean size. ", "method": "Plane-wave PAW DFT. rev-vdW-DF2 made the structures and vibrations, from starts that learned potentials proposed, and r²SCAN+rVV10, optB88-vdW and RPBE are single points on those structures. optB88-vdW is close kin to rev-vdW-DF2, so their agreement shows little, and RPBE has no dispersion, so it binds large fragments too weakly. A star marks what is adsorbed. Each fragment is alone in its cell on a clean face, where a film that grows is crowded and rough. Energies are electronic, with no zero-point energy unless they say so. The slab is Mo64, with its lowest 32 atoms held, in a cell of 1.12 nm² by 25 Å, with a dipole correction. Its k-mesh is 2×2 shifted for structures and 3×3 for energies, which are extrapolated from a Gaussian smearing of 0.2 eV. Each energy had a search for lower electronic states. rev-vdW-DF2's also tested for a magnet, and the other methods have spin only where it found one. Free molecules and solids were relaxed in rev-vdW-DF2 too, in cells and meshes of their own, and each method has one cutoff for them and the slab. Atoms count as bonded within 1.22 times the sum of their covalent radii plus 0.1 Å, and hollows of different stacking aren't told apart. Wavenumbers are with the slab held still, so by the reduced mass the stretch of a bond to one of its atoms is too low, by up to about half where that atom is much the lighter.", "search": "The learned potential PET-MAD relaxed 112 starts, which were made by bringing the free molecule down onto the face, so a form that lies behind a barrier isn't among them. It then tried 96 changes to the lowest. Another learned potential relaxed 144 more starts. DFT relaxed 5 of the proposed structures.", "known_errors": ["Against 9 binding energies of H, O and small molecules on Ru, Rh and Ir, derived from measurements, the mean absolute error was 0.33 eV (29% of the mean size) in rev-vdW-DF2, 0.49 (43%) in r²SCAN+rVV10, 0.33 (29%) in optB88-vdW and 0.29 (25%) in RPBE. In rev-vdW-DF2, all of them were too strong. RPBE's error is mostly that of NH₃ and two alkanes, which it binds too weakly or not at all. In rev-vdW-DF2, 7 differences between them of over 0.2 eV (0.61 on average) were 25% off, and 100% had the right sign. So rev-vdW-DF2 missed our pass mark (0.2 eV and 25%, with differences under 50% off and 85% right in sign). Trends between faces are barely tested. No measured case had a halogen, a precursor or a large ligand, or was on Mo or a compound.", "A random 75 early fragments were searched again, about three times as hard and from another seed. In rev-vdW-DF2 that found a state over 0.1 eV lower (3% of a mean formation energy) in 6 of them, by at most 0.8 eV. The larger ones among them had had about 50 to 65 starts on PET-MAD, where later ones have 112."], "first_starts_that_became_something_else_on_PET-MAD": {"Si(CH3)2* + 2 I*": 42, "Si(CH2)(CH3)* + H* + 2 I*": 1}, "adsorption_energy_eV": {"reaction": "SiI2(CH3)2(g) → SiI2(CH3)2*", "rev-vdW-DF2": -1.5, "r²SCAN+rVV10": -1.61, "optB88-vdW": -1.51, "RPBE": -0.21, "range": "1.40 eV, 116% of their mean size (0.11 eV without RPBE)", "signs": "agree"}, "formation_energy_eV": {"reaction": "2 CH4(g) + SiH4(g) + 2 HI(g) → SiI2(CH3)2* + 4 H2(g)", "rev-vdW-DF2": -2.64, "r²SCAN+rVV10": -2.8, "optB88-vdW": -2.69, "RPBE": -0.97, "range": "1.83 eV, 80% of their mean size (0.16 eV without RPBE)", "signs": "agree"}, "desorption": {"about": "Whole, by detailed balance with an ideal gas, assuming that every collision sticks with no barrier, on 15 sites a nm². It may react sooner. The adsorbate's atoms vibrate harmonically on a rigid slab, with imaginary modes and those under 50 cm⁻¹ raised to that, which understates the entropy of what is loosely bound.", "°C": [200, 300, 400], "rev-vdW-DF2_zero_point_change_on_adsorbing_eV": -0.02, "free_energy_of_adsorption_at_10_Pa_eV": {"rev-vdW-DF2": [-0.23, 0.02, 0.27], "r²SCAN+rVV10": [-0.34, -0.09, 0.16], "optB88-vdW": [-0.24, 0.01, 0.26]}, "log10_rate_constant_per_s": {"rev-vdW-DF2": [1.2, 3.8, 5.6], "r²SCAN+rVV10": [0.0, 2.8, 4.8], "optB88-vdW": [1.1, 3.7, 5.5], "range": [1.2, 1.0, 0.8]}, "unbound_at_this_structure_or_too_weakly_bound_for_a_rate_in": ["RPBE"]}, "in_rev-vdW-DF2": {"bonded": "I to 1 Mo; I to 3 Mo", "bonds_to_the_slab_Å": {"I10–Mo(s)": [2.86], "I11–Mo(s)": [2.87, 2.87, 3.4]}, "own_bonds_Å": {"C1–Si5": 1.87, "Si5–C6": 1.88, "Si5–I10": 2.56, "Si5–I11": 2.66}, "bader_charge_e": -0.15, "bader_charges_e": {"C1": -0.76, "Si5": 1.93, "C6": -0.72, "I10": -0.41, "I11": -0.37}, "work_function_eV": {"clean": 4.84, "with_it": 3.47}, "d_band_centre_of_the_bonded_atoms_when_clean_eV": -0.21, "largest_move_of_a_slab_atom_Å": 0.08, "wavenumbers_cm-1": "23 25 41 54 64 79 90 109 116 138 141 147 152 236 285 634 675 711 745 754 831 1225 1233 1374 1378 1397 1404 2895 2938 2974 3007 3013 3035", "poses_and_their_eV_above_it_on_the_structures_mesh": [["I to 1 Mo; I to 3 Mo", 0.0], ["I to 2 Mo", 0.32]], "structure_Å": "C1 0.00 0.00 3.86; H2 0.19 -0.88 4.49; H3 -0.18 -0.35 2.83; H4 -0.91 0.51 4.21; Si5 1.45 1.17 3.95; C6 1.85 1.71 5.70; H7 2.70 2.42 5.72; H8 0.98 2.21 6.15; H9 2.11 0.84 6.32; I10 3.52 0.10 2.90; I11 0.95 3.35 2.51; Mo(s) 3.17 0.39 0.07; Mo(s) -0.49 3.00 0.05; Mo(s) 2.34 2.96 0.03; Mo(s) 1.37 5.59 -0.02"}, "doubts": ["Some of these results are doubtful; see the notes after them."], "notes_on_the_results": {"doubts": ["In DFT 2 of its 5 starts didn't stay whole, and the lowest of those became Si(CH3)2* + 2 I*, so this minimum may be a high and short-lived one, whose energy is no guide to how strongly the face binds it."]}, "run_times": ["a search for a fragment's poses with the learned potential PET-MAD (75 atoms): 459 s on 16 vCPUs (AMD EPYC).", "relaxations with a learned potential, and not DFT (75 atoms): 38 s on one shared H100.", "rev-vdW-DF2 relaxation of a slab, 6 runs (64 to 75 atoms): 29 to 718 s each on 16 vCPUs (AMD EPYC, Intel Xeon).", "rev-vdW-DF2 single point on a slab, with a search for lower electronic states, 3 runs (64 to 75 atoms): 20 to 664 s each on 16 vCPUs (AMD EPYC, Intel Xeon).", "r²SCAN+rVV10 single point on a slab, with a search for lower electronic states, 2 runs (64 to 75 atoms): 166 to 252 s each on 16 vCPUs (AMD EPYC, Intel Xeon).", "optB88-vdW single point on a slab, with a search for lower electronic states, 2 runs (64 to 75 atoms): 41 to 80 s each on 16 vCPUs (AMD EPYC, Intel Xeon).", "RPBE single point on a slab, with a search for lower electronic states, 2 runs (64 to 75 atoms): 45 to 48 s each on 16 vCPUs (AMD EPYC).", "rev-vdW-DF2 force constants of an adsorbate by finite differences in the DFT code, 2 runs (75 atoms): 770 to 899 s each on 16 vCPUs (AMD EPYC, Intel Xeon)."]}